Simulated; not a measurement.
{"formula": "BaSrPd4Ge2", "space_group": "P-6m2", "property": "Bader charges", "method": {"name": "r²SCAN, with Bader's analysis of the density", "program": "our DFT code", "known_error": "In our tests on over 100 crystals, our DFT code's and VASP's mean charges of an element differed by 0.01 e in the median, and by about 0.3 e at most, in perchlorates, where our DFT code's match a calculation with all the electrons."}, "notes": ["A Bader charge is not an oxidation state: in a salt it's usually smaller, and in an alloy it also counts how the atoms share the space.", "Our own script averages the atoms' charges, and gives any maximum of the density on a bond between two like atoms of a non-metal or metalloid to those atoms.", "Electrons between the atoms, as in an electride, count as an atom's unless the density has a maximum there."], "values": {"mean_charges_e": {"Ba": 1.28, "Sr": 1.42, "Pd": -0.63, "Ge": -0.09}, "mean_basin_volumes_Å3": {"Ba": 28.1, "Sr": 20.0, "Pd": 22.4, "Ge": 21.6}}, "structure": {"cell": {"a": 4.391, "c": 10.84}, "sites": [["Ba", "1a", 0, 0, 0], ["Sr", "1d", "1/3", "2/3", 0.5], ["Pd", "2g", 0, 0, 0.3043], ["Pd", "2h", "1/3", "2/3", 0.2121], ["Ge", "2i", "2/3", "1/3", 0.2583]], "relaxed_in": "r²SCAN", "starting_structure": "a calculated one from the Open Quantum Materials Database"}, "ground_state": {"method": "r²SCAN", "program": "our DFT code", "energy_above_hull_meV_per_atom": 60, "magnetic_order": "none"}, "run_times": {"this_property": ["Our DFT code, r²SCAN single point with Bader charges (8 atoms, 605 k-points): 29 s on 4 vCPUs (AMD EPYC)."]}}